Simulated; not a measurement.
{"series": "Atoms on a site of Se, beside another of the same across the layer, in monolayer PtSe₂", "what_changes": "what is put in", "about": "These values are gathered from the members' own records, and the series may have further members that aren't given here. A pair of members is compared in the methods that have both. The methods disagree on it if two put it in opposite orders, each by more than any stated margin, and it's otherwise too close to tell if one is within that margin. Signs are counted likewise. A percentage is null where the mean size is within the margin. Agreement between methods doesn't show that they're right.", "quantities": [{"quantity": "the neutral defect's formation energy, with every element from its own phase, in eV", "methods_and_checks": ["Plane-wave DFT, of single defects or pairs in free-standing monolayers, in cells of 72 to 252 sites at Γ, with no spin–orbit coupling. Each charge's lowest shape and spin was searched for, and charged cells are corrected to a lone defect. HSE06, r²SCAN+rVV10 and rev-vdW-DF2 are relaxed on their own lattices. The screened hybrid, whose exact exchange follows the sheet's screening, is a single point on HSE06's structure. X_Y is X on a site of Y, v a vacancy, ad an adatom and i an interstitial. The levels missed their lab check, by about 15% of the gap against 12 that were measured on substrates, and ordered those no better than chance. HSE06's type of doping was right in 24 of 26 cases. No formation energy was checked against a measurement."], "members": [{"member": "N_Se–N_Se(across)", "note": "The defect overlaps its images, so this value depends on the cell's size. In r²SCAN+rVV10 it moves by +0.22 eV from Γ to the zone's boundary. At the charge 0 the same atoms were 1.4 eV lower as another defect, in HSE06, which isn't counted.", "HSE06": 6.3, "r²SCAN+rVV10": 5.98, "rev-vdW-DF2": 5.6}, {"member": "O_Se–O_Se(across)", "note": "The defect overlaps its images, so this value depends on the cell's size. In r²SCAN+rVV10 it moves by +0.12 eV from Γ to the zone's boundary.", "HSE06": 1.43, "r²SCAN+rVV10": 0.52, "rev-vdW-DF2": 0.26}, {"member": "Cl_Se–Cl_Se(across)", "note": "The defect overlaps its images, so this value depends on the cell's size. In r²SCAN+rVV10 it moves by +0.15 eV from Γ to the zone's boundary.", "HSE06": 1.05, "r²SCAN+rVV10": 0.48, "rev-vdW-DF2": 0.55}], "agreement": {"margin": 0.1, "all methods": {"on_each_member's_sign": {"agree": 3, "disagree": 0}, "on_each_pair's_order": {"agree": 2, "disagree": 1}}, "r²SCAN+rVV10 against HSE06": {"on_each_member's_sign": {"agree": 3, "disagree": 0}, "on_each_pair's_order": {"agree": 2, "disagree": 0, "too_close_to_tell": 1}, "mean_difference": -0.6, "mean_absolute_difference_as_percent_of_the_mean_size": 20.5, "mean_absolute_difference_in_changes_between_members_as_percent_of_their_mean_size": 11.2}, "rev-vdW-DF2 against HSE06": {"on_each_member's_sign": {"agree": 3, "disagree": 0}, "on_each_pair's_order": {"agree": 2, "disagree": 1}, "mean_difference": -0.79, "mean_absolute_difference_as_percent_of_the_mean_size": 27.0, "mean_absolute_difference_in_changes_between_members_as_percent_of_their_mean_size": 12.8}}}, {"quantity": "the (+1/0) level, in eV above the middle of each method's own gap", "methods_and_checks": ["Plane-wave DFT, of single defects or pairs in free-standing monolayers, in cells of 72 to 252 sites at Γ, with no spin–orbit coupling. Each charge's lowest shape and spin was searched for, and charged cells are corrected to a lone defect. HSE06, r²SCAN+rVV10 and rev-vdW-DF2 are relaxed on their own lattices. The screened hybrid, whose exact exchange follows the sheet's screening, is a single point on HSE06's structure. X_Y is X on a site of Y, v a vacancy, ad an adatom and i an interstitial. The levels missed their lab check, by about 15% of the gap against 12 that were measured on substrates, and ordered those no better than chance. HSE06's type of doping was right in 24 of 26 cases. No formation energy was checked against a measurement."], "members": [{"member": "N_Se–N_Se(across)", "note": "HSE06's gap is 1.98 eV. At the charge +1 the same atoms were 0.8 eV lower as another defect, in r²SCAN+rVV10, which isn't counted. At the charge 0 the same atoms were 1.4 eV lower as another defect, in HSE06, which isn't counted.", "HSE06": -0.56, "screened hybrid": -0.5, "r²SCAN+rVV10": -0.44, "rev-vdW-DF2": -0.34}, {"member": "O_Se–O_Se(across)", "note": "No such level was found in or near the gap."}, {"member": "Cl_Se–Cl_Se(across)", "note": "HSE06's gap is 1.98 eV.", "HSE06": -0.13, "screened hybrid": -0.08, "r²SCAN+rVV10": -0.08, "rev-vdW-DF2": -0.03}], "agreement": {"margin": 0.1, "all methods": {"on_each_member's_sign": {"agree": 1, "disagree": 0, "too_close_to_tell": 1}, "on_each_pair's_order": {"agree": 1, "disagree": 0}}, "screened hybrid against HSE06": {"on_each_member's_sign": {"agree": 1, "disagree": 0, "too_close_to_tell": 1}, "on_each_pair's_order": {"agree": 1, "disagree": 0}, "mean_difference": 0.055, "mean_absolute_difference_as_percent_of_the_mean_size": 15.9, "mean_absolute_difference_in_changes_between_members_as_percent_of_their_mean_size": 2.3}, "r²SCAN+rVV10 against HSE06": {"on_each_member's_sign": {"agree": 1, "disagree": 0, "too_close_to_tell": 1}, "on_each_pair's_order": {"agree": 1, "disagree": 0}, "mean_difference": 0.085, "mean_absolute_difference_as_percent_of_the_mean_size": 24.6, "mean_absolute_difference_in_changes_between_members_as_percent_of_their_mean_size": 16.3}, "rev-vdW-DF2 against HSE06": {"on_each_member's_sign": {"agree": 1, "disagree": 0, "too_close_to_tell": 1}, "on_each_pair's_order": {"agree": 1, "disagree": 0}, "mean_difference": 0.16, "mean_absolute_difference_as_percent_of_the_mean_size": 46.4, "mean_absolute_difference_in_changes_between_members_as_percent_of_their_mean_size": 27.9}}}, {"quantity": "the (0/-1) level, in eV above the middle of each method's own gap", "methods_and_checks": ["Plane-wave DFT, of single defects or pairs in free-standing monolayers, in cells of 72 to 252 sites at Γ, with no spin–orbit coupling. Each charge's lowest shape and spin was searched for, and charged cells are corrected to a lone defect. HSE06, r²SCAN+rVV10 and rev-vdW-DF2 are relaxed on their own lattices. The screened hybrid, whose exact exchange follows the sheet's screening, is a single point on HSE06's structure. X_Y is X on a site of Y, v a vacancy, ad an adatom and i an interstitial. The levels missed their lab check, by about 15% of the gap against 12 that were measured on substrates, and ordered those no better than chance. HSE06's type of doping was right in 24 of 26 cases. No formation energy was checked against a measurement."], "members": [{"member": "N_Se–N_Se(across)", "note": "HSE06's gap is 1.98 eV. At the charge -1, r²SCAN+rVV10 has another shape or spin than HSE06, and rev-vdW-DF2 starts from that. At the charge 0 the same atoms were 1.4 eV lower as another defect, in HSE06, which isn't counted.", "HSE06": 0.53, "screened hybrid": 0.59, "r²SCAN+rVV10": 0.45, "rev-vdW-DF2": 0.42}, {"member": "O_Se–O_Se(across)", "note": "HSE06's gap is 1.98 eV. At the charge -1, r²SCAN+rVV10 has another shape or spin than HSE06, and rev-vdW-DF2 starts from that.", "HSE06": 1.11, "screened hybrid": 1.14, "r²SCAN+rVV10": 1.06, "rev-vdW-DF2": 0.97}, {"member": "Cl_Se–Cl_Se(across)", "note": "HSE06's gap is 1.98 eV.", "HSE06": 0.8, "screened hybrid": 0.83, "r²SCAN+rVV10": 0.81, "rev-vdW-DF2": 0.81}], "agreement": {"margin": 0.1, "all methods": {"on_each_member's_sign": {"agree": 3, "disagree": 0}, "on_each_pair's_order": {"agree": 3, "disagree": 0}}, "screened hybrid against HSE06": {"on_each_member's_sign": {"agree": 3, "disagree": 0}, "on_each_pair's_order": {"agree": 3, "disagree": 0}, "mean_difference": 0.04, "mean_absolute_difference_as_percent_of_the_mean_size": 4.9, "mean_absolute_difference_in_changes_between_members_as_percent_of_their_mean_size": 5.2}, "r²SCAN+rVV10 against HSE06": {"on_each_member's_sign": {"agree": 3, "disagree": 0}, "on_each_pair's_order": {"agree": 3, "disagree": 0}, "mean_difference": -0.04, "mean_absolute_difference_as_percent_of_the_mean_size": 5.7, "mean_absolute_difference_in_changes_between_members_as_percent_of_their_mean_size": 15.5}, "rev-vdW-DF2 against HSE06": {"on_each_member's_sign": {"agree": 3, "disagree": 0}, "on_each_pair's_order": {"agree": 3, "disagree": 0}, "mean_difference": -0.08, "mean_absolute_difference_as_percent_of_the_mean_size": 10.7, "mean_absolute_difference_in_changes_between_members_as_percent_of_their_mean_size": 25.9}}}]}